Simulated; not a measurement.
{"formula": "CsMo(AsO4)2", "space_group": "P-1", "property": "band gap", "method": {"name": "HSE06, without phonons or spin–orbit coupling", "program": "dft", "known_error": "In our one test on a magnet of a 4d or 5d metal HSE06's gap was about 2 eV wider than the measured one, and in 44 magnetic insulators of 3d metals it missed by 0.7 eV on average."}, "notes": ["The least direct gap is taken within one spin.", "HSE06's band edges were sought on its k-mesh, at points where the ground state's bands lie at or near their edges, and where its own levels pointed to a narrower gap. So a place that symmetry doesn't fix is usually taken from those bands, and is only rough.", "An atomic sphere holds only a third to three quarters of a 4d or 5d ion's spin.", "Coordinates of k are in the reciprocal axes of the conventional cell.", "The remaining notes are on the crystal's structure and ground state.", "The gap in r²SCAN+U may be too narrow, but a U on Mo or W can also open a gap in a crystal that is really a metal.", "r²SCAN+U can choose the wrong magnetic order, or give one to a crystal that really has none.", "A U can give moments to a compound with one d electron that really has none, as it does the metal SrVO₃, and VO₂, whose ions really pair.", "With a U, an order of the d orbitals can distort a crystal far more than it really does."], "caution": "Some of these results are doubtful; see the notes after them.", "structure": {"cell": {"a": 5.044, "b": 5.055, "c": 9.377, "alpha": 90.13, "beta": 91.06, "gamma": 119.31}, "sites": [["Cs", "1a", 0, 0, 0], ["Mo", "1b", 0, 0, 0.5], ["As", "2i", 0.3497, 0.6644, 0.6915], ["O", "2i", 0.0755, 0.7281, 0.6112], ["O", "2i", 0.3089, 0.0443, 0.3602], ["O", "2i", 0.3128, 0.3411, 0.6164], ["O", "2i", 0.3216, 0.6544, 0.8645]], "relaxed_in": "r²SCAN+U (U = 2.7 eV on Mo)", "starting_structure": "a calculated one from the Alexandria database"}, "values": {"band_gap_eV": 1.8, "gap_type": "indirect", "valence_top_at": "near k = (−0.38, 0.63, 0.25)", "conduction_bottom_at": "zone-boundary point k = (0.5, −0.5, 0)", "least_direct_gap_eV": 1.86, "least_direct_gap_at": "near k = (−0.36, 0.53, 0.18)", "sizes_of_the_largest_moments_within_atomic_spheres_μB": {"Mo": 0.52}}, "ground_state": {"method": "r²SCAN+U", "program": "dft", "energy_above_hull_meV_per_atom": 39, "band_gap_eV": 1.36, "magnetic_order": "ferromagnetic", "kind_of_order_is_decided_in_this_method": false}, "notes_on_the_results": {"notes": ["Both edges belong to the majority spin.", "HSE06 can hold up moments and open a false gap in a compound of a 4d or 5d metal that is really a metal, as many ruthenates and molybdates are.", "The remaining notes are on the crystal's structure and ground state.", "The crystal's relaxation began in space group P-3 with 12 atoms in the primitive cell, and didn't keep that symmetry.", "The magnetic order is undecided, since the lowest states are too close to rank with confidence."]}, "run_times": {"this_property": ["HSE06 single point with band energies, 2 runs (12 atoms, 32 k-points, bands at 6 k-points, spin-polarised): 51 to 61 s each on 16 vCPUs (Intel Xeon).", "PBEsol+U single point, 2 runs (12 atoms, 18 k-points, spin-polarised): 13 to 14 s each on 4 vCPUs (Intel Xeon).", "PBEsol+U search for the lowest filling of the orbitals (12 atoms, 18 k-points, spin-polarised, light settings): 1.7 min on 4 vCPUs (Intel Xeon).", "Together these used 38 vCPU-minutes."]}}